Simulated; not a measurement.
{"formula": "Ag3Mn(IO3)6", "space_group": "P-1", "property": "Bader charges", "method": {"name": "r²SCAN, with Bader's analysis of the density", "program": "our DFT code", "known_error": "In our tests on over 100 crystals, our DFT code's and VASP's mean charges of an element differed by 0.01 e in the median, and by about 0.3 e at most, in perchlorates, where our DFT code's match a calculation with all the electrons."}, "notes": ["Sites are numbered by element in the order of the structure's list, and are given only where an element's atoms differ by 0.05 e or more.", "A Bader charge is not an oxidation state: in a salt it's usually smaller, and in an alloy it also counts how the atoms share the space.", "Our own script averages the atoms' charges, and gives any maximum of the density on a bond between two like atoms of a non-metal or metalloid to those atoms.", "The values leave out spin–orbit coupling.", "The remaining notes are on the crystal's structure and ground state.", "r²SCAN can choose the wrong magnetic order, or give one to a crystal that really has none."], "caution": "The crystal's structure or ground state is in some doubt; see the notes after the results.", "values": {"mean_charges_e": {"Ag": 0.77, "Mn": 1.9, "I": 2.69, "O": -1.13}, "charges_of_unlike_sites_e": {"I1": 2.7, "I2": 2.65, "I3": 2.71, "O1": -1.13, "O2": -1.14, "O3": -1.11, "O4": -1.15, "O5": -1.12, "O6": -1.08, "O7": -1.15, "O8": -1.12, "O9": -1.16}, "mean_basin_volumes_Å3": {"Ag": 19.5, "Mn": 8.1, "I": 15.6, "O": 14.2}}, "structure": {"cell": {"a": 6.612, "b": 6.886, "c": 10.017, "alpha": 73.5, "beta": 72.42, "gamma": 81.81}, "sites": [["Ag", "1a", 0, 0, 0], ["Ag", "2i", 0.4274, 0.0394, 0.2037], ["Mn", "1h", 0.5, 0.5, 0.5], ["I", "2i", 0.1312, 0.5467, 0.2972], ["I", "2i", 0.1978, 0.9709, 0.602], ["I", "2i", 0.2774, 0.428, 0.8877], ["O", "2i", 0.0007, 0.6296, 0.0863], ["O", "2i", 0.0372, 0.1628, 0.3679], ["O", "2i", 0.1512, 0.8182, 0.2552], ["O", "2i", 0.2449, 0.4627, 0.4575], ["O", "2i", 0.2541, 0.8563, 0.7764], ["O", "2i", 0.349, 0.1693, 0.9715], ["O", "2i", 0.3504, 0.399, 0.7003], ["O", "2i", 0.3672, 0.472, 0.1665], ["O", "2i", 0.398, 0.8266, 0.4903]], "relaxed_in": "r²SCAN", "starting_structure": "a measured one from the Crystallography Open Database"}, "ground_state": {"method": "r²SCAN", "program": "our DFT code", "energy_above_hull_meV_per_atom": 10, "magnetic_order": "ferromagnetic", "kind_of_order_is_decided_in_this_method": false}, "notes_on_the_results": {"notes": ["The remaining notes are on the crystal's structure and ground state.", "The magnetic order is undecided, since the lowest states are too close to rank with confidence.", "Without a U, the gap in r²SCAN of a compound with moments on an open d shell can be several times too narrow."]}, "run_times": {"this_property": ["Our DFT code, r²SCAN single point with Bader charges (28 atoms, 120 k-points, spin-polarised): 1.9 min on 16 vCPUs (AMD EPYC)."]}}